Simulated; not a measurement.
{"series": "Guests put into the same voids of amorphous Ta₇₅Si₂₅, in which only the guest changes", "guest": "Ge", "host": "amorphous Ta₇₅Si₂₅", "what": "One extra Ge atom, put in turn into each cell's roomiest void and the roomiest that lies 4.5 Å or more from that, and the lowest way that was found out of the place in which it comes to rest. That can be the site of a host atom, which it has pushed away. These are single hops, often uphill or with neighbours moving too, and not a path across the film.", "method": "Plane-wave PAW DFT in our DFT code, in neutral cells at the host's own lattice, with a Gaussian smearing of 0.1 eV and no vibrational terms. r²SCAN relaxed the atoms to about 0.025 eV/Å, and ran climbing-image elastic bands to 0.06, at the one k-point (¼, ¼, ¼) and without the program's default test that a top has only one unstable direction. Its energies are single points with a search for lower electronic states, on a shifted 2×2×2 mesh, with a smooth cutoff centred on 510 eV, and are extrapolated to no smearing. PBEsol and RPBE have the same structures, scaled to the host's volume in that functional, with no relaxation or search of their own, so a very low barrier can come out negative. They start from r²SCAN's state, or for a foreign guest from V to Ni afresh, with a moment on it.", "search": "The learned potential PET-MAD-S 1.6 let the guest fall, up to six times, to any lower state that it found within 2 Å or behind a barrier under 0.3 eV. It then pulled it in up to 16 directions until it rested in a well 2 Å or more away, and relaxed up to six of those paths. r²SCAN ran up to four of the lowest. From r²SCAN's start, another learned potential then made bands to up to 32 points around the guest, and r²SCAN ran up to three of the lowest. Where r²SCAN met a lower start, both searches proposed again from there, for up to six rounds in all. r²SCAN's lowest band from the last start that moves the guest 1.8 Å or more is given, with any that ends in a well preferred.", "definitions": "The solution energy is the cell's with the guest, less the host's and that of an atom of the guest's element. Where the host relaxed to a lower state once the guest was taken out, that state is the reference (host_settled_by_eV). The barrier is the path's top over its start, and the top over the element is the sum of those two. Any settling of the glass along the path counts in its top and end. An element's reference is its crystal, relaxed in each functional: diamond-type Ge. A rate is (kT/h) exp(−barrier/kT), with that prefactor assumed, for a guest that is already at the start. It ignores the hop back, and so is no rate of diffusion. Neighbours lie within 0.45 Å of the sum of the two covalent radii. Charges and volumes are Bader's, and are null where the program warned of unstable basins at or beside the guest, and for Be, whose charges proved erratic. Moments are Hirshfeld's, and in a host that is otherwise no magnet a small one on the cell alone may be an artefact. atoms_near lists those within 3.6 Å of the guest, by their x, y and z from it in Å. band is at the one k-point, and gives each image's distance of the guest from its start in Å, and its energy in eV. Of the other bands, an unfinished one was usually stopped as too high, so its top is no saddle, and one to no well ends under 0.05 eV below its top. band's_warnings are the program's own codes. estimated_change_at_a_relaxed_volume_eV comes from the pressures and the bulk modulus, and isn't included in any value.", "lab_check": "This missed its check. It rests on three loose measurements of Cu's activation energy, with a mark of 25% on average. The last probably includes the energy of solution, and our mean top over the element is 58% under it. We found no value that we could use for amorphous Ta–N, Ta–Si–N, Ti–Si–N, W–N or a carbide. In 32 scored cases in metallic glasses the same barrier was on average 53% off, and too low in all. So these single hops' barriers and rates shouldn't be taken for those of long-range diffusion. No solution energy was checked.", "known_errors": "Sites differ, so in nitrides and carbides a case's mean solution energy has a standard error of about 0.24 eV (34% of its typical size), and its mean barrier one of 0.23 eV (18%). In other hosts those are 0.16 eV (26%) and 0.18 eV (16%). A missed path leaves a barrier too high, and a missed site leaves a solution energy too high and usually its barrier too low. A settling of the glass that no run exposed counts as binding, and leaves a solution energy too low. The later rounds of the search lowered the first round's top by over 0.1 eV in 161 of 791 voids. In 5% of hops the motion across the top is chiefly the host's, so the barrier of the guest's own step may differ. In 15 cases, a search twice as hard from another seed moved 90 solution energies by a mean of 0.24 eV (31% of their mean size): 22 down and 14 up by over 0.1 eV, and at worst by 2.0. It moved 88 barriers by a mean of 0.29 eV (22% of their mean size): 22 down and 24 up by over 0.1 eV, and at worst by 2.5. It moved those 15 cases' mean barriers by a mean of 0.16 eV (12% of their mean size). Going from the one k-point to the mesh moved 1309 barriers of voids and vacancies by a mean of 0.05 eV (5% of their mean size), and a 3×3×3 mesh then moved 16 voids' barriers by a mean of 0.02 eV (1% of their mean size). VASP's r²SCAN, on the same structures, differed from 23 barriers by a mean of 0.005 eV (0.5% of their mean size). The test of a top's order left 13 voids' barriers unchanged, 12 of them in metallic glasses. Three more, in trial cells of nitrides, gave no comparison, as the repeat found a lower start. No larger cell was tried.", "the_host": {"cells": "3 periodic cells with no surface, chosen from four or five for a low energy and no strong Bragg peak, though so small a cell can be partly ordered or demixed. Learned potentials quenched them from the melt (NEP89, under 1 GPa, at about 4 and 60 K/ps). The learned PET-MAD-S 1.6 annealed each briefly and kept whichever of 770 or more local disturbances, swaps of unlike atoms among them, lowered it, and r²SCAN relaxed it to about zero stress. Such a glass can still settle further, and a deposited film can be more porous, less pure or crystalline.", "atoms_in_a_cell": {"Si": 25, "Ta": 75}, "in_r²SCAN_without_spin": {"density_g_cm3": 13.92, "one_cell's_rough_bulk_modulus_GPa": 210, "states_at_the_Fermi_level_per_eV_and_atom": 0.59, "mean_Bader_charges_e": {"Si": -1.31, "Ta": 0.44}}}, "over_the_voids": {"solution_energy_eV": {"count": 6, "mean": {"PBEsol": 0.58, "RPBE": 0.78}, "r²SCAN's_range": [-0.19, 1.26], "r²SCAN's_standard_error": 0.21, "methods'_agreement_beyond_0.05_eV": {"on_each_member's_sign": {"agree": 5, "disagree": 0, "too_close_to_tell": 1}, "on_each_pair's_order": {"agree": 14, "disagree": 0, "too_close_to_tell": 1}}}, "barrier_eV": {"count": 6, "mean": {"r²SCAN": 0.81, "PBEsol": 0.72, "RPBE": 0.73}, "r²SCAN's_range": [0.42, 1.04], "r²SCAN's_standard_error": 0.09, "methods'_agreement_beyond_0.05_eV": {"on_each_member's_sign": {"agree": 6, "disagree": 0}, "on_each_pair's_order": {"agree": 9, "disagree": 1, "too_close_to_tell": 5}}}, "top_over_the_element_eV": {"count": 6, "mean": {"r²SCAN": 1.57, "PBEsol": 1.3, "RPBE": 1.51}, "r²SCAN's_range": [0.75, 2.14], "r²SCAN's_standard_error": 0.23, "methods'_agreement_beyond_0.05_eV": {"on_each_member's_sign": {"agree": 6, "disagree": 0}, "on_each_pair's_order": {"agree": 13, "disagree": 0, "too_close_to_tell": 2}}}}, "voids": [{"cell": 1, "solution_energy_eV": {"r²SCAN": 0.8, "PBEsol": 0.6, "RPBE": 0.74}, "barrier_eV": {"r²SCAN": 0.42, "PBEsol": 0.39, "RPBE": 0.42}, "top_over_the_element_eV": {"r²SCAN": 1.22, "PBEsol": 0.99, "RPBE": 1.16}, "end_over_start_eV": {"r²SCAN": -0.06, "PBEsol": -0.08, "RPBE": 0.06}, "log10_of_the_hop's_rate_per_s": {"100 °C": {"r²SCAN": 7.2, "PBEsol": 7.6, "RPBE": 7.3, "spread": 0.4}, "400 °C": {"r²SCAN": 10.0, "PBEsol": 10.2, "RPBE": 10.0, "spread": 0.2}}, "in_r²SCAN": {"start's_distance_from_the_void_Å": 2.1, "at_the_start": {"neighbours": {"Si": {"count": 1, "shortest_Å": 2.75, "mean_Å": 2.75}, "Ta": {"count": 7, "shortest_Å": 2.48, "mean_Å": 2.67}}, "charge_e": -1.03, "volume_Å³": 17.5, "moment_μB": 0.0, "atoms_near": "Ta 0.05 2.48 0.07; Ta -0.83 -2.05 1.23; Ta 2.24 -1.28 0.37; Ta 0.23 -2.32 -1.38; Ta -2.49 0.78 -0.80; Si -0.31 1.27 -2.42; Ta 1.33 1.01 2.25; Ta -1.57 0.73 2.26; Si 2.66 1.40 0.10; Si -2.20 -2.07 -1.06; Ta 1.44 -0.41 -3.00"}, "host_atoms_displaced_over_1_Å_at_the_start": {"Ta": 1}, "rise_in_the_cell's_pressure_on_insertion_GPa": 2.18, "estimated_change_at_a_relaxed_volume_eV": {"solution_energy": -0.12, "barrier": -0.02}, "at_the_top": {"neighbours": {"Ta": {"count": 8, "shortest_Å": 2.4, "mean_Å": 2.7}}, "charge_e": -1.22, "volume_Å³": 18.2, "moment_μB": 0.0, "atoms_near": "Ta -1.28 -2.02 0.13; Ta 2.25 -0.60 -0.93; Ta 0.05 2.34 -0.89; Ta -1.76 1.16 1.41; Ta 1.39 1.59 1.58; Ta -0.03 -0.75 2.79; Ta 0.00 -1.68 -2.39; Ta -2.51 0.96 -1.72; Si 2.66 1.92 -0.64; Si 1.30 -2.75 1.47; Si -0.27 1.12 -3.28"}, "moving_most_across_the_top": "the guest", "at_the_end": {"neighbours": {"Si": {"count": 1, "shortest_Å": 2.57, "mean_Å": 2.57}, "Ta": {"count": 7, "shortest_Å": 2.45, "mean_Å": 2.55}}, "charge_e": -1.31, "volume_Å³": 16.5, "moment_μB": 0.0}, "jump_Å": 2.09, "neighbours_left_behind": 3, "other_atoms_that_moved_over_1_Å": ["Ta 1.5", "Si 1.0"], "band": [[0.0, 0.0], [0.1, 0.09], [0.2, 0.14], [0.4, 0.06], [0.6, 0.26], [1.0, 0.48], [1.5, 0.26], [1.8, 0.2], [2.0, 0.29], [2.0, 0.12], [2.1, -0.12]], "other_bands'_tops_eV": ["1.09", "1.04 (unfinished)", "1.07 (unfinished)", "1.40 (unfinished)"], "moved_with_spin": false, "rise_in_the_cell's_pressure_from_start_to_top_GPa": 0.14}}, {"cell": 1, "solution_energy_eV": {"r²SCAN": 1.26, "PBEsol": 1.02, "RPBE": 1.16}, "barrier_eV": {"r²SCAN": 0.87, "PBEsol": 0.79, "RPBE": 0.87}, "top_over_the_element_eV": {"r²SCAN": 2.14, "PBEsol": 1.8, "RPBE": 2.03}, "end_over_start_eV": {"r²SCAN": 0.01, "PBEsol": 0.04, "RPBE": 0.16}, "log10_of_the_hop's_rate_per_s": {"100 °C": {"r²SCAN": 1.1, "PBEsol": 2.3, "RPBE": 1.1, "spread": 1.2}, "400 °C": {"r²SCAN": 6.6, "PBEsol": 7.3, "RPBE": 6.6, "spread": 0.7}}, "in_r²SCAN": {"start's_distance_from_the_void_Å": 1.1, "at_the_start": {"neighbours": {"Si": {"count": 2, "shortest_Å": 2.34, "mean_Å": 2.43}, "Ta": {"count": 7, "shortest_Å": 2.52, "mean_Å": 2.75}}, "charge_e": -0.88, "volume_Å³": 16.2, "moment_μB": 0.0}, "host_atoms_displaced_over_1_Å_at_the_start": {}, "rise_in_the_cell's_pressure_on_insertion_GPa": 1.93, "estimated_change_at_a_relaxed_volume_eV": {"solution_energy": -0.1, "barrier": -0.02}, "at_the_top": {"neighbours": {"Si": {"count": 2, "shortest_Å": 2.39, "mean_Å": 2.5}, "Ta": {"count": 6, "shortest_Å": 2.44, "mean_Å": 2.61}}, "charge_e": -0.99, "volume_Å³": 16.4, "moment_μB": 0.0, "atoms_near": "Si -1.49 -0.58 -1.78; Ta 2.12 0.78 0.91; Ta -2.45 -0.26 0.63; Ta 0.26 -2.54 -0.22; Ta 0.54 1.71 -1.84; Si -0.14 2.40 1.04; Ta -0.41 0.30 2.57; Ta 1.80 -0.83 -2.13; Si 2.68 -1.80 0.31; Ta 1.33 -2.10 2.40"}, "moving_most_across_the_top": "the guest", "at_the_end": {"neighbours": {"Si": {"count": 1, "shortest_Å": 2.66, "mean_Å": 2.66}, "Ta": {"count": 7, "shortest_Å": 2.47, "mean_Å": 2.61}}, "charge_e": -1.23, "volume_Å³": 17.2, "moment_μB": 0.0}, "jump_Å": 3.06, "neighbours_left_behind": 6, "other_atoms_that_moved_over_1_Å": ["Ta 1.3"], "band": [[0.0, 0.0], [0.1, 0.13], [0.5, 0.39], [1.1, 0.72], [1.6, 0.88], [2.1, 0.53], [2.3, 0.31], [2.3, 0.36], [2.5, 0.52], [2.8, 0.3], [3.1, -0.02]], "other_bands'_tops_eV": ["0.94", "1.22", "1.95 (unfinished)"], "moved_with_spin": false, "rise_in_the_cell's_pressure_from_start_to_top_GPa": 0.16}}, {"cell": 2, "took_the_site_of_a_host_atom": "Si", "solution_energy_eV": {"r²SCAN": 1.0, "PBEsol": 0.85, "RPBE": 0.99}, "barrier_eV": {"r²SCAN": 1.04, "PBEsol": 0.86, "RPBE": 0.88}, "top_over_the_element_eV": {"r²SCAN": 2.05, "PBEsol": 1.71, "RPBE": 1.87}, "end_over_start_eV": {"r²SCAN": -0.35, "PBEsol": -0.27, "RPBE": -0.27}, "log10_of_the_hop's_rate_per_s": {"100 °C": {"r²SCAN": -1.2, "PBEsol": 1.2, "RPBE": 1.0, "spread": 2.4}, "400 °C": {"r²SCAN": 5.3, "PBEsol": 6.7, "RPBE": 6.6, "spread": 1.4}}, "host_settled_by_eV": {"r²SCAN": 0.09}, "in_r²SCAN": {"start's_distance_from_the_void_Å": 1.6, "at_the_start": {"neighbours": {"Si": {"count": 2, "shortest_Å": 2.52, "mean_Å": 2.61}, "Ta": {"count": 8, "shortest_Å": 2.62, "mean_Å": 2.8}}, "charge_e": -0.9, "volume_Å³": 17.8, "moment_μB": 0.0, "atoms_near": "Si 0.97 -1.31 -1.92; Ta -1.90 1.72 -0.56; Ta 1.20 -0.23 2.39; Si -0.34 1.84 1.96; Ta -1.42 -1.28 -1.98; Ta 0.73 -2.66 0.24; Ta 2.79 0.66 -0.01; Ta 0.39 1.05 -2.64; Ta 0.82 2.79 -0.25; Ta -2.08 -1.96 0.75; Si -3.26 0.48 1.26"}, "host_atoms_displaced_over_1_Å_at_the_start": {"Si": 1}, "rise_in_the_cell's_pressure_on_insertion_GPa": 2.08, "estimated_change_at_a_relaxed_volume_eV": {"solution_energy": -0.11, "barrier": 0.0}, "at_the_top": {"neighbours": {"Si": {"count": 3, "shortest_Å": 2.44, "mean_Å": 2.58}, "Ta": {"count": 6, "shortest_Å": 2.57, "mean_Å": 2.78}}, "charge_e": -0.72, "volume_Å³": 16.8, "moment_μB": 0.0, "atoms_near": "Si 1.75 -0.47 -1.64; Si 0.39 2.16 1.33; Ta -1.59 -2.02 0.14; Ta 1.96 0.02 1.73; Ta -1.22 1.99 -1.22; Si -2.58 0.62 0.61; Ta 1.28 -2.56 -0.35; Ta -0.48 -1.23 -2.59; Si 0.35 -2.14 2.13; Ta -1.28 -0.05 2.80; Ta 1.56 2.93 -0.94"}, "moving_most_across_the_top": "Si, 2.4 Å from the guest", "at_the_end": {"neighbours": {"Si": {"count": 1, "shortest_Å": 2.64, "mean_Å": 2.64}, "Ta": {"count": 9, "shortest_Å": 2.52, "mean_Å": 2.85}}, "charge_e": null, "moment_μB": 0.0}, "jump_Å": 2.72, "neighbours_left_behind": 6, "other_atoms_that_moved_over_1_Å": ["Si 2.8", "Si 2.0"], "band": [[0.0, 0.0], [0.4, 0.4], [0.9, 1.11], [1.1, 0.74], [1.4, 0.56], [1.7, 0.81], [1.9], [2.1, 0.82], [2.3, 0.03], [2.6, -0.07], [2.7, -0.27]], "other_bands'_tops_eV": ["1.84 (unfinished)", "1.88 (unfinished)", "2.18 (unfinished)", "2.28 (unfinished)"], "moved_with_spin": false, "rise_in_the_cell's_pressure_from_start_to_top_GPa": -0.02}}, {"cell": 2, "took_the_site_of_a_host_atom": "Si", "solution_energy_eV": {"r²SCAN": 1.09, "PBEsol": 0.82, "RPBE": 1.09}, "barrier_eV": {"r²SCAN": 0.9, "PBEsol": 0.85}, "top_over_the_element_eV": {"r²SCAN": 2.0, "PBEsol": 1.68, "RPBE": 1.86}, "end_over_start_eV": {"r²SCAN": -1.21, "PBEsol": -1.13, "RPBE": -1.12}, "log10_of_the_hop's_rate_per_s": {"100 °C": {"r²SCAN": 0.7, "PBEsol": 1.4, "RPBE": 2.5, "spread": 1.8}, "400 °C": {"r²SCAN": 6.4, "PBEsol": 6.8, "RPBE": 7.4, "spread": 1.0}}, "host_settled_by_eV": {"r²SCAN": 0.09}, "in_r²SCAN": {"start's_distance_from_the_void_Å": 3.1, "at_the_start": {"neighbours": {"Si": {"count": 1, "shortest_Å": 2.33, "mean_Å": 2.33}, "Ta": {"count": 8, "shortest_Å": 2.59, "mean_Å": 2.74}}, "charge_e": -1.09, "volume_Å³": 17.3, "moment_μB": 0.0}, "host_atoms_displaced_over_1_Å_at_the_start": {"Si": 1}, "rise_in_the_cell's_pressure_on_insertion_GPa": 1.62, "estimated_change_at_a_relaxed_volume_eV": {"solution_energy": -0.07, "barrier": -0.05}, "at_the_top": {"neighbours": {"Si": {"count": 1, "shortest_Å": 2.5, "mean_Å": 2.5}, "Ta": {"count": 6, "shortest_Å": 2.44, "mean_Å": 2.64}}, "charge_e": -1.02, "volume_Å³": 17.9, "moment_μB": 0.0, "atoms_near": "Ta 2.06 0.01 -1.31; Si -1.72 0.54 1.73; Ta -0.50 -2.00 1.42; Ta -2.30 -0.63 -0.85; Ta -0.77 1.89 -1.58; Ta 1.99 1.50 1.13; Ta 0.30 -2.77 -1.22; Si 2.00 -1.04 2.58; Si 1.79 2.70 -1.16; Ta 0.19 0.57 3.48; Ta -0.56 -0.99 -3.38"}, "moving_most_across_the_top": "the guest", "at_the_end": {"neighbours": {"Ta": {"count": 8, "shortest_Å": 2.47, "mean_Å": 2.69}}, "charge_e": -1.29, "volume_Å³": 18.5, "moment_μB": 0.0}, "jump_Å": 3.78, "neighbours_left_behind": 7, "other_atoms_that_moved_over_1_Å": ["Si 1.9"], "band": [[0.0, 0.0], [0.5, 0.43], [1.1, 0.86], [1.6, 0.28], [2.1, 0.14], [2.6, 0.67], [3.2, 0.64], [3.5, 0.46], [3.5, 0.33], [3.6, -0.43], [3.8, -1.27]], "other_bands'_tops_eV": ["0.86", "0.86", "0.86", "0.91", "0.91"], "moved_with_spin": false, "rise_in_the_cell's_pressure_from_start_to_top_GPa": 0.47}}, {"cell": 3, "solution_energy_eV": {"r²SCAN": -0.19, "PBEsol": -0.26, "RPBE": 0.03}, "barrier_eV": {"r²SCAN": 0.94, "PBEsol": 0.91, "RPBE": 0.9}, "top_over_the_element_eV": {"r²SCAN": 0.75, "PBEsol": 0.65, "RPBE": 0.93}, "end_over_start_eV": {"r²SCAN": -0.4, "PBEsol": -0.39, "RPBE": -0.44}, "log10_of_the_hop's_rate_per_s": {"100 °C": {"r²SCAN": 0.2, "PBEsol": 0.6, "RPBE": 0.8, "spread": 0.6}, "400 °C": {"r²SCAN": 6.1, "PBEsol": 6.3, "RPBE": 6.4, "spread": 0.3}}, "in_r²SCAN": {"start's_distance_from_the_void_Å": 0.7, "at_the_start": {"neighbours": {"Ta": {"count": 8, "shortest_Å": 2.49, "mean_Å": 2.61}}, "charge_e": -1.37, "volume_Å³": 17.2, "moment_μB": 0.0, "atoms_near": "Ta 0.91 2.20 0.72; Ta 1.09 -2.22 0.37; Ta -1.36 1.55 -1.44; Ta -2.15 -1.33 0.18; Ta 0.69 -0.33 2.54; Ta -0.50 -1.25 -2.33; Ta 1.96 0.21 -1.89; Ta -1.75 1.22 1.80; Si 2.84 0.18 0.63; Si 0.97 2.79 -1.88; Si -2.85 -0.43 -2.11"}, "host_atoms_displaced_over_1_Å_at_the_start": {}, "rise_in_the_cell's_pressure_on_insertion_GPa": 1.75, "estimated_change_at_a_relaxed_volume_eV": {"solution_energy": -0.08, "barrier": -0.05}, "at_the_top": {"neighbours": {"Ta": {"count": 6, "shortest_Å": 2.44, "mean_Å": 2.57}}, "charge_e": -1.15, "volume_Å³": 19.5, "moment_μB": 0.0, "atoms_near": "Ta -1.65 -1.72 -0.53; Ta 1.65 1.90 0.02; Ta 1.70 -0.29 1.94; Ta 1.71 -1.90 -0.53; Ta -0.47 1.39 -2.17; Ta -1.42 2.10 0.67; Ta 0.17 -1.22 -3.20; Si -2.19 -0.53 -2.74"}, "moving_most_across_the_top": "the guest", "at_the_end": {"neighbours": {"Si": {"count": 1, "shortest_Å": 2.66, "mean_Å": 2.66}, "Ta": {"count": 8, "shortest_Å": 2.46, "mean_Å": 2.61}}, "charge_e": -1.34, "volume_Å³": 16.8, "moment_μB": 0.0}, "jump_Å": 3.29, "neighbours_left_behind": 5, "other_atoms_that_moved_over_1_Å": [], "band": [[0.0, 0.0], [0.2, 0.57], [0.3, 0.76], [1.0], [1.7, 0.63], [2.2, 0.09], [2.5, -0.02], [2.8, 0.12], [2.9, 0.06], [3.1, -0.16], [3.3, -0.46]], "other_bands'_tops_eV": ["1.09", "2.07 (unfinished)", "2.07 (unfinished)", "2.45 (unfinished)"], "moved_with_spin": false, "rise_in_the_cell's_pressure_from_start_to_top_GPa": 0.45}}, {"cell": 3, "solution_energy_eV": {"r²SCAN": 0.64, "PBEsol": 0.46, "RPBE": 0.68}, "barrier_eV": {"r²SCAN": 0.65, "PBEsol": 0.5, "RPBE": 0.55}, "top_over_the_element_eV": {"r²SCAN": 1.3, "PBEsol": 0.96, "RPBE": 1.23}, "end_over_start_eV": {"r²SCAN": -1.37, "PBEsol": -1.23, "RPBE": -1.24}, "log10_of_the_hop's_rate_per_s": {"100 °C": {"r²SCAN": 4.1, "PBEsol": 6.2, "RPBE": 5.5, "spread": 2.1}, "400 °C": {"r²SCAN": 8.3, "PBEsol": 9.4, "RPBE": 9.1, "spread": 1.1}}, "in_r²SCAN": {"start's_distance_from_the_void_Å": 0.8, "at_the_start": {"neighbours": {"Si": {"count": 2, "shortest_Å": 2.47, "mean_Å": 2.49}, "Ta": {"count": 8, "shortest_Å": 2.54, "mean_Å": 2.75}}, "charge_e": -1.03, "volume_Å³": 16.6, "moment_μB": 0.0, "atoms_near": "Si 2.25 -0.80 0.66; Si 0.32 0.52 -2.43; Ta -0.03 -2.23 1.20; Ta -1.27 2.09 -0.72; Ta 1.41 1.90 1.11; Ta -1.61 -1.12 -1.84; Ta -2.54 -0.69 0.80; Ta -0.81 0.87 2.48; Ta 1.35 -2.06 -1.52; Ta 2.78 0.42 -1.59"}, "host_atoms_displaced_over_1_Å_at_the_start": {"Ta": 1}, "rise_in_the_cell's_pressure_on_insertion_GPa": 1.87, "estimated_change_at_a_relaxed_volume_eV": {"solution_energy": -0.09, "barrier": 0.02}, "at_the_top": {"neighbours": {"Si": {"count": 1, "shortest_Å": 2.55, "mean_Å": 2.55}, "Ta": {"count": 8, "shortest_Å": 2.56, "mean_Å": 2.76}}, "charge_e": -0.95, "volume_Å³": 17.2, "moment_μB": 0.0, "atoms_near": "Si 0.60 -0.19 -2.47; Ta -1.76 -1.25 -1.38; Ta 1.34 0.94 1.99; Ta -1.46 2.10 0.35; Ta 0.01 -2.02 1.81; Ta 1.08 -2.32 -1.04; Ta 2.55 0.48 -0.94; Si 2.45 -1.27 0.99; Ta -2.54 -0.62 1.48; Ta 0.25 2.52 -1.83; Si 0.91 3.31 0.56; Ta -0.97 1.04 3.27"}, "moving_most_across_the_top": "Si, 2.5 Å from the guest", "at_the_end": {"neighbours": {"Si": {"count": 1, "shortest_Å": 2.65, "mean_Å": 2.65}, "Ta": {"count": 9, "shortest_Å": 2.56, "mean_Å": 2.71}}, "charge_e": -1.19, "volume_Å³": 17.4, "moment_μB": 0.0}, "jump_Å": 2.37, "neighbours_left_behind": 4, "other_atoms_that_moved_over_1_Å": ["Si 2.7", "Ta 1.3"], "band": [[0.0, 0.0], [0.3, 0.47], [0.8], [1.0, 0.63], [1.8, 0.55], [2.3, -0.2], [2.4, -1.29]], "other_bands'_tops_eV": ["0.88", "2.26 (unfinished)", "2.52 (unfinished)"], "moved_with_spin": false, "rise_in_the_cell's_pressure_from_start_to_top_GPa": -0.17}}], "run_times": ["a search for paths on the learned potential PET-MAD-S 1.6 (101 atoms): 3,150 s on 16 vCPUs (Intel Xeon).", "r²SCAN relaxations and elastic bands in our DFT code, for a guest in a void, 12 runs (101 atoms): 47 to 164 s each on one H100.", "searches for saddles and their ends with a learned potential, and not DFT, 6 runs (101 atoms): 52 to 129 s each on one shared H100.", "searches for lower electronic states, and single points in r²SCAN, PBEsol and RPBE, in our DFT code, 9 runs (100 to 101 atoms): 49 to 163 s each on one H100.", "r²SCAN relaxation of an element's crystal in our DFT code (2 atoms): 7 s on 8 vCPUs (AMD EPYC).", "PBEsol relaxation of an element's crystal in our DFT code (2 atoms): 6 s on 8 vCPUs (AMD EPYC).", "RPBE relaxation of an element's crystal in our DFT code (2 atoms): 7 s on 8 vCPUs (AMD EPYC).", "searches for lower electronic states, and single points in r²SCAN, PBEsol and RPBE, in our DFT code, 2 runs (100 atoms): 44 to 47 s each on one H200."]}